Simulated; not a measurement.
{"formula": "Ni12Cu3Zn", "space_group": "P4/mmm", "property": "magnetocrystalline anisotropy and orbital moments", "method": {"name": "r²SCAN with spin–orbit coupling, in the projected form, by second variation, summed by tetrahedra, without the spins' canting", "program": "dft", "known_error": "On 20 ferromagnetic metals in our tests, given their measured structures and orders, it had the measured easy direction for 16 and the anisotropy constant within a factor of two for 10, but another order can reverse its sign. r²SCAN has no unique form for spins that can tilt. On 60 random magnets with small cells, in the DFT code but with smearing, older PAW data and coarser k-meshes, the spin–orbit part in its multicollinear form, which we trust less, differed from the projected form's by a median of 21%, and had the other sign for 6."}, "notes": ["The anisotropy is for 0 K, and includes the dipolar energy. We haven't tested the orbital moments against measurements.", "An element's sites are numbered as they come in the structure.", "The remaining notes are on the crystal's structure and ground state.", "r²SCAN can give a metal moments that are too large, or that the real one lacks, and can choose the wrong order."], "caution": "Some of these results are doubtful; see the notes after them.", "structure": {"cell": {"a": 3.507, "c": 14.02}, "sites": [["Ni", "1a", 0, 0, 0], ["Ni", "1b", 0, 0, 0.5], ["Ni", "2g", 0, 0, 0.2488], ["Ni", "4i", 0, 0.5, 0.1243], ["Ni", "4i", 0, 0.5, 0.373], ["Cu", "1c", 0.5, 0.5, 0], ["Cu", "2h", 0.5, 0.5, 0.2487], ["Zn", "1d", 0.5, 0.5, 0.5]], "relaxed_in": "r²SCAN", "starting_structure": "a calculated one from the Alexandria database"}, "values": {"anisotropy_constant_MJ_per_m3": 0.011, "anisotropy_energy_meV_per_magnetic_atom": 0.001, "easy_axis": "c", "direction_is_clear_of_the_k_point_error": false, "spin_magnetisation_T": 0.44, "orbital_moments_μB": {"spins along c": {"Ni1": 0.057, "Ni2": 0.035, "Ni3": 0.048, "Ni4": 0.043, "Ni5": 0.037, "Cu2": 0.004}, "spins along a": {"Ni1": 0.047, "Ni2": 0.032, "Ni3": 0.039, "Ni4": 0.047, "Ni5": 0.04, "Cu2": 0.003}}}, "ground_state": {"method": "r²SCAN", "program": "dft", "energy_above_hull_meV_per_atom": 46, "magnetic_order": "ferromagnetic"}, "notes_on_the_results": {"notes": ["Spin–orbit coupling is added to the collinear state by second variation. In r²SCAN the spin moments within atomic spheres are Ni1 0.65, Ni2 0.53, Ni3 0.60, Ni4 0.62, Ni5 0.57, Cu2 0.03 μB.", "The easy axis comes out as c. Spins at right angles to it, along a, cost 0.0010 meV per magnetic atom more, so K = 0.0113 MJ/m³, to within about 0.0323 from the k-points and how they are summed. K is too near its error, so which direction is easier isn't settled.", "In meV per magnetic atom, the energy along a less that along c is made of +0.0028 from spin–orbit coupling in second variation with smearing, −0.0017 from removing the smearing and +0.0000 from the dipolar fields between the atoms (without a sample's shape). Half the change in each element's spin–orbit energy is Ni +0.0047, Cu −0.0019, Zn +0.0000. That splits what two elements cause together equally between them, and would add up to the first part if second order were exact. The shares leave out what removing the smearing adds, so they are at best a rough guide to which element causes the anisotropy.", "Orbital moments are means over a site's atoms, projected on orthogonalised (Löwdin) atomic orbitals, in second variation, and positive where parallel to the atom's spin.", "The anisotropy field 2|K|/M would be 0.064 T and the hardness 0.27, but no field, magnetic hardness or energy product is given as a value, since K's sign isn't settled.", "The dipolar part is summed over the spin density of the run without spin–orbit coupling. It leaves out each atom's field on itself, taking an atom to be all the points that lie nearest to it.", "In its projected form, r²SCAN sees the spin density only along the direction that is being tested, so a tilt of the spins away from that direction has no exchange field. Symmetry lets the spins cant when they lie along some of these directions. The projected form leaves out the energy of that canting, which can exceed the whole anisotropy, and reverse its sign.", "The finest k-mesh has 2,904 points. The directions' energies are summed on it by tetrahedra, which have no smearing but converge more slowly with the k-mesh. The density, the spin and orbital moments and the elements' shares have a Gaussian smearing of 0.1 eV. The PAW data and the cutoff, of 528 eV, are the defaults of the DFT code."]}, "run_times": {"this_property": ["r²SCAN single point (16 atoms, 363 k-points, spin-polarised): 21 s on 8 vCPUs (Intel Xeon).", "NumPy and SciPy, dipolar sum over the spin density: 4 s on 8 vCPUs (Intel Xeon).", "r²SCAN single point with force-theorem magnetic anisotropy, continued from the converged state (16 atoms, 363 k-points, 2,904-point k-mesh for the non-self-consistent bands, spin-polarised): 4.8 min on 8 vCPUs (Intel Xeon).", "Together these used 42 vCPU-minutes."]}}